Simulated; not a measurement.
{"material": "Cmc2₁ Si₂N₂O(010) on P6₃/mmc Ti(10-10)", "what": "A dielectric film's permittivity, and the inverse capacitance of its ideal interface, calculated in r²SCAN+rVV10", "check_against_measurements": "The interface capacitance from this method failed its check against measurements, so it is only an ideal, abrupt interface's and shouldn't be taken for a real device's. On six measured capacitors it did worse than guessing, being about 60 m²/F too low for two of amorphous Al₂O₃, for which sapphire stood in, and from 7 too low to 9 too high for the others. The permittivities were far better than guessing, but also missed the bars that were set beforehand: the static one through a few crystals with soft modes, and the electronic one narrowly.", "cell": {"method": "Both lattices are from r²SCAN+rVV10 in VASP, and the electrode is strained to fit the film. This is the pair's smallest fit, whose faces needn't be those that would grow. The learned potential PET-MAD, with D3's dispersion, relaxed 32 placings and chose the endings and how the two lie. r²SCAN+rVV10 in our DFT code then relaxed the stack to 0.01 eV/Å, within any symmetry that it nearly had, and with the electrode's last 3 Å held where that potential left it. The DFT runs have no spin. It wasn't searched for unstable modes, and nothing tests whether the two would react.", "film": {"bulk_lattice_lengths_A": [8.874, 5.489, 4.849], "atoms": 80, "thickness_between_outer_atoms_A": 22.1, "plane_at_the_interface_before_relaxing": "2 N and 2 Si and 1 O"}, "electrode": {"bulk_lattice_lengths_A": [2.93, 2.93, 4.638], "atoms": 24, "thickness_between_outer_atoms_A": 8.5, "plane_at_the_interface_before_relaxing": "3 Ti", "strain_in_the_plane": "+4.6% and +1.0%"}, "shortest_distance_across": "2.00 Å, from the electrode's Ti to the film's N"}, "definitions": "The permittivity is along the film's normal. For a film of thickness t, 1/C per area is t/(ε ε₀) plus this one interface's inverse capacitance, and a capacitor's other interface adds its own. t counts from where the film would begin if all its atoms had the density of its middle, and each Å by which that plane is moved into the film adds 11.29/ε m²/F. A negative value only means that the film acts thinner than t. The added oxide thickness is the same quantity in Å of SiO₂. The electrode's imperfect screening is included. A small part of that, the Fermi level's rise within its bands, was worked out from its levels outside the program. Here t counts from 0.48 Å above the electrode's highest atom. Our DFT code's own output counts t from the input's dielectric_boundary, midway between the two sides, and lacks that small part, so it prints another value.", "with_relaxed_ions": {"method": "r²SCAN+rVV10, on 6×3 k-points with 0.15 eV of Gaussian smearing. A charged sheet over the film draws in 3×10¹² electrons per cm², and the values come from a straight line through the potential's change in the film. The ions relax in its field, at 0 K, with the film free along its normal and in shear but clamped in its plane. Constant forces cancel those that the first relaxation left.", "program": "Our DFT code (PAW, 500 eV)", "known_error": "The permittivity was a median of 4% from measurements at room temperature, on 39 crystals, but four of the five measured above 30 came out 18 to 110% too high. The inverse capacitance failed its check, and in trials on about 40 stacks a thicker film, a tighter relaxation or an electrode's finer k-mesh moved it by up to 0.8 m²/F, but for one that then fell into another structure.", "errors_from_the_lines_bend_and_any_leak_alone": {"permittivity": 0.02, "inverse_capacitance_m2_per_F": 0.06}, "static_permittivity": 6.13, "inverse_interface_capacitance_m2_per_F": -1.1, "added_oxide_thickness_A": -0.4}, "with_frozen_ions": {"method": "r²SCAN+rVV10, on 6×3 k-points with 0.15 eV of Gaussian smearing. A charged sheet over the film draws in 3×10¹² electrons per cm², and the values come from a straight line through the potential's change in the film. The ions are frozen.", "program": "Our DFT code (PAW, 500 eV)", "known_error": "The permittivity was 5% too high on average, against 36 measured crystals. This inverse capacitance wasn't compared with measurements. A k-mesh twice as fine moved it by up to 0.3 m²/F on ten electrodes. VASP repeated it within 0.5 on five of the six stacks that had a value in both codes.", "errors_from_the_lines_bend_and_any_leak_alone": {"permittivity": 0.007, "inverse_capacitance_m2_per_F": 0.08}, "electronic_permittivity": 3.27, "inverse_interface_capacitance_m2_per_F": -1.7, "added_oxide_thickness_A": -0.6}, "bulk_crystal": {"method": "The dielectric response of the film's bulk crystal in r²SCAN+rVV10, along the film's normal, at 0 K and in a fixed cell", "program": "our DFT code", "known_error": "Against measurements, the electronic value was 5% too high on average (41 crystals). The static one was a median of 5% off (43), but up to 60% too high where a mode is soft, and over three times too high in rutile.", "pressure_at_this_lattice_GPa": -0.4, "static_permittivity": 6.12, "electronic_permittivity": 3.27}, "structure": {"about": "As relaxed above. The first 80 atoms are the film's.", "cell_in_the_plane_A": [[4.849, 0.0], [0.0, 8.874]], "symbols": "O Si Si N N N N Si Si O O Si Si N N N N Si Si O O Si Si N N N N Si Si O O Si Si N N N N Si Si O O Si Si N N N N Si Si O O Si Si N N N N Si Si O O Si Si N N N N Si Si O O Si Si N N N N Si Si O Ti Ti Ti Ti Ti Ti Ti Ti Ti Ti Ti Ti Ti Ti Ti Ti Ti Ti Ti Ti Ti Ti Ti Ti", "positions_A": "2.85 4.40 36.78; 2.20 3.05 36.11; 2.20 5.74 36.12; 0.66 2.66 36.24; 0.66 6.13 36.25; 3.12 6.36 34.88; 3.12 2.43 34.87; -0.05 5.94 34.74; -0.05 2.85 34.74; 0.02 4.40 34.18; 2.65 -0.04 33.99; 2.34 7.29 33.63; 2.34 1.51 33.62; 0.68 6.93 33.50; 0.68 1.87 33.50; 3.10 1.89 32.12; 3.10 6.91 32.13; 4.78 1.52 31.98; 4.78 7.27 31.99; 0.18 -0.04 31.62; 2.61 4.40 31.25; 2.35 2.83 30.90; 2.35 5.96 30.90; 0.67 2.47 30.75; 0.67 6.32 30.76; 3.10 6.32 29.39; 3.10 2.48 29.38; 4.77 5.96 29.24; 4.77 2.83 29.24; 0.19 4.40 28.89; 2.61 -0.04 28.51; 2.35 7.27 28.17; 2.35 1.53 28.16; 0.67 6.92 28.02; 0.67 1.88 28.01; 3.10 1.88 26.64; 3.10 6.91 26.65; 4.77 1.52 26.49; 4.77 7.27 26.50; 0.19 -0.04 26.15; 2.61 4.39 25.77; 2.35 2.83 25.41; 2.35 5.96 25.43; 0.67 2.47 25.27; 0.67 6.32 25.28; 3.10 6.33 23.91; 3.10 2.47 23.90; 4.77 5.96 23.77; 4.77 2.83 23.75; 0.18 4.40 23.41; 2.61 -0.04 23.01; 2.35 7.27 22.68; 2.35 1.53 22.66; 0.67 6.91 22.54; 0.67 1.89 22.52; 3.10 1.90 21.15; 3.10 6.89 21.17; 4.77 1.52 21.01; 4.77 7.27 21.03; 0.17 8.83 20.69; 2.59 4.39 20.24; 2.35 2.82 19.90; 2.35 5.97 19.93; 0.68 2.42 19.76; 0.68 6.35 19.79; 3.10 6.36 18.42; 3.10 2.44 18.39; 4.76 5.97 18.30; 4.77 2.82 18.27; 0.13 4.40 18.02; 2.35 -0.04 17.61; 2.32 7.27 17.19; 2.30 1.53 17.15; 0.69 6.78 17.00; 0.69 2.07 16.94; 3.15 1.65 15.65; 3.12 7.05 15.67; -0.02 2.36 15.33; -0.02 6.71 15.42; 0.39 8.26 14.65; 0.52 5.73 6.00; 2.95 4.24 6.73; 0.53 7.21 8.31; 2.97 5.73 9.15; 0.52 5.70 10.79; 2.78 4.32 11.72; 0.65 7.11 13.01; 2.61 5.73 14.15; 0.52 8.68 6.00; 2.95 7.20 6.73; 0.53 1.30 8.31; 2.98 8.70 9.12; 0.55 8.71 10.72; 3.01 7.26 11.63; 0.66 1.06 13.18; 3.26 8.89 14.52; 0.52 2.77 6.00; 2.95 1.28 6.73; 0.53 4.25 8.31; 2.94 2.76 9.20; 0.45 2.80 10.96; 3.03 1.24 11.77; 0.12 4.34 13.49; 2.55 2.85 14.09"}, "notes_on_the_results": {"warnings": ["At the interface, 1 O of the film's atoms lost at least half of their bonds within it."]}, "run_times": ["structure search with the learned potential PET-MAD and D3 (104 atoms): 294 s on 16 vCPUs (Intel Xeon).", "r²SCAN+rVV10 relaxation of the stack in our DFT code (104 atoms): 489 s on 16 vCPUs (AMD EPYC).", "r²SCAN+rVV10 gating of the stack with frozen ions in our DFT code (104 atoms): 518 s on 16 vCPUs (AMD EPYC).", "r²SCAN+rVV10 gating of the stack with relaxed ions in our DFT code (104 atoms): 934 s on 32 vCPUs (AMD EPYC).", "r²SCAN+rVV10 dielectric response of the bulk crystal in our DFT code (10 atoms): 39 s on 16 vCPUs (AMD EPYC)."]}